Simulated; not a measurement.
{"formula": "YAu4Zn2", "space_group": "I4/mmm", "property": "relaxed structure and formation energy", "method": {"name": "r²SCAN", "program": "our DFT code", "known_error": "On alloys and other crystals with few anions or none in our tests, it missed measured formation enthalpies by 0.05 eV per atom and volumes by 1.5% on average. Its competing phases and elements may have used any of our builds. Put on one zero, their energies agreed within 0.13 meV per atom in nine of ten, but about one magnetic run in fifty ended in another state."}, "notes": ["A learned potential took the relaxation's first steps, and DFT finished it. No distortion of lower symmetry was looked for, except any that an order of spins or orbitals brings, so the crystal may be unstable against one.", "The values with spin–orbit coupling rest on a further run, with no atom moved. All the others leave it out. In our tests on six compounds, our DFT code and VASP differed by 0.01 eV per atom on average in the coupling's effect on the formation energy.", "The hull is built from a list of measured and predicted phases of these elements, in the same method. Most of those were relaxed by a learned potential and then loosely by DFT, which in a few left the potential's cell as it was.", "In our tests the cohesive energies of 22 transition metals missed by 0.4 eV per atom on average, and a compound carries its elements' errors in proportion.", "The states at the Fermi level are averaged over about 0.1 eV.", "The formation energy is relative to hcp Y (ferromagnetic in r²SCAN, unlike the real metal; the moments lower that metal by about 40 meV per Y atom), fcc Au and hcp Zn.", "Our list of phases has no other structure of this formula, so none was compared."], "structure": {"cell": {"a": 6.925, "c": 5.275}, "sites": [["Y", "2a", 0, 0, 0], ["Au", "8h", 0.2997, 0.2997, 0], ["Zn", "4d", 0, 0.5, 0.25]], "relaxed_in": "r²SCAN", "before_relaxation": {"source": "a calculated one from the Alexandria database", "space_group": "I4/mmm", "cell": {"a": 7.003, "c": 5.33}, "sites": [["Y", "2a", 0, 0, 0], ["Au", "8h", 0.2997, 0.2997, 0], ["Zn", "4d", 0, 0.5, 0.25]]}}, "values": {"formation_energy_eV_per_atom": -0.548, "energy_above_hull_meV_per_atom": 0, "cohesive_energy_eV_per_atom": 3.51, "band_gap_eV": 0.0, "states_at_fermi_level_per_eV_per_atom": 0.41, "unenhanced_sommerfeld_coefficient_mJ_per_K2_per_mol_of_atoms": 0.96, "density_g_per_cm3": 13.23, "volume_Å3_per_atom": 18.07, "magnetic_order": "none", "formation_energy_with_spin_orbit_eV_per_atom": -0.565, "band_gap_with_spin_orbit_eV": 0.0, "states_at_fermi_level_with_spin_orbit_per_eV_per_atom": 0.41, "dimensions_of_bonding": 3, "is_polar": false, "nearest_neighbours_Å": {"Zn–Zn": 2.64, "Au–Au": 2.77, "Y–Au": 2.94}, "neighbours": {"Y": "12 Au (4 at 2.94 and 8 at 3.29 Å)", "Au": "4 Au (2 at 2.77 and 2 at 2.81 Å), 4 Zn at 2.82 Å and 3 Y (1 at 2.94 and 2 at 3.29 Å)", "Zn": "2 Zn at 2.64 Å and 8 Au at 2.82 Å"}, "shortest_distances_of_other_pairs_Å": {"Y–Zn": 3.71}, "lowest_mixture_of_other_formulas": [{"formula": "YAu6Zn6", "space_group": "P6/mmm", "share_of_atoms": 0.619, "formation_energy_eV_per_atom": -0.409, "structure_is_from": "Alexandria"}, {"formula": "YAu3", "space_group": "Pmmn", "share_of_atoms": 0.381, "formation_energy_eV_per_atom": -0.759, "structure_is_from": "the Materials Project"}], "energy_above_that_mixture_meV_per_atom": -5}, "notes_on_the_results": {"notes": ["The relaxed crystal is itself among the listed phases, one built by analogy with a form of CeAu₄Zn₂.", "No lower state came from starting with parallel spins."]}, "run_times": {"relaxation_and_ground_state": ["The learned potential PET-MAD, first guess at the structure, which DFT may not use (7 atoms): 14 s on 4 vCPUs (AMD EPYC).", "Our DFT code, r²SCAN single point, 5 runs (7 atoms): from 7 s (256 k-points, light settings) to 12 s (720 k-points) on 4 vCPUs (AMD EPYC), summing to 50 s.", "Our DFT code, r²SCAN relaxation (7 atoms, 7×7×7 k-mesh, 5 steps): 18 s on 4 vCPUs (AMD EPYC).", "Our DFT code, r²SCAN relaxation (7 atoms, 720 k-points, 4 steps): 9 s on 16 vCPUs (AMD EPYC).", "Our DFT code, r²SCAN single point with band energies (7 atoms, 320 k-points, bands at 216 k-points): 25 s on 4 vCPUs (AMD EPYC).", "Our DFT code, r²SCAN single point with density of states (7 atoms, 6×6×6 k-mesh, 12×12×12 k-mesh for the density of states): 19 s on 4 vCPUs (AMD EPYC).", "Our DFT code, r²SCAN+SOC single point with density of states (7 atoms, 6×6×6 k-mesh, 12×12×12 k-mesh for the density of states): 18 s on 16 vCPUs (AMD EPYC).", "Together these used 16 vCPU-minutes."]}}